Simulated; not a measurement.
{"defect": "interstitial O", "place": "0.1 Å into the amorphous Si₄O₅N₂ from interface 1, Si(001) under Si₄O₅N₂", "stack": "Si₄O₅N₂ on Si(001)", "series": ["interstitial O in a stack of Si₄O₅N₂ on Si(001), by its depth at interface 1, Si(001) under Si₄O₅N₂"], "model": "The clean cell has 236 atoms and is 11.5 × 11.5 Å in the plane. It repeats 18 Å of Si and 11 Å of amorphous Si₄O₅N₂, with no vacuum. In the plane the Si has r²SCAN's lattice constant (a = 5.444 Å). The film is one small, fully bonded network of about 2.4 g/cm³, which stands in for the glass. The channel's atoms with one, two and three bonds to O or N number 4, 4 and 1 at interface 1, and 4, 5 and 3 at interface 2. The cell is one of 48 networks that were annealed by switching bonds under a model of springs, with six H atoms on chosen sorts of site. The learned potential PET-MAD relaxed the lowest, and r²SCAN chose among eight for a low energy, a clean gap, a small field in the channel and a usual density. The cell was aged until 47 anneals and pushes with PET-MAD proposed nothing that r²SCAN put 0.01 eV lower. r²SCAN then relaxed its atoms and its period. A real interface has many local structures, and this is only one.", "method": "Plane-wave PAW DFT in our DFT code, with waves that fade out about a cutoff of 510 eV and end at 561, the one k-point (¼, ¼, ¼) and 0.01 eV of Gaussian smearing. The meta-GGA r²SCAN and the screened hybrid HSE06 each relaxed all the atoms, at a fixed lattice. The learned potential PET-MAD, which knows no charge, relaxed 82 starts near this site and proposed 20 forms. Rough neutral single points, and then the relaxed states' orbitals, suggested which charges could be stable with the Fermi level between about -1.6 and 2.7 eV on HSE06's scale below. No charge past ±4 was tried, nor past ±2 in a cell that differs from the clean one only by an O atom or an added H. r²SCAN relaxed the likeliest forms, and some that were built by rule, with the charge +1, 0, −1 or −2. In each charge that it held, it also relaxed any new form among the lowest two that another learned potential found from those forms and 32 or more distortions. That search had two rounds, whose starts and forms are counted together, repeats included. The second had more and other distortions, and handed up to twice as many forms to r²SCAN. HSE06 relaxed the lowest of them and further starts, with the charge +1, 0, −1 or −2. Each charge's lowest state was then solved again, in every functional, with a free spin and a search for lower electronic states. A charge counts only if it stays at the defect. Its periodic images are removed by this study's own solution of Komsa and Pasquarello's model, with a Gaussian charge and a fitted dipole between layers of calculated permittivity, lined up at the far atoms. As a check, HSE06 relaxed each state again in a cell of twice the area, without that search. A layer's band edges are calculated apart, in the same functional on a k-mesh, and lined up by the potential at its inner atoms. They are the bulk material's, and lack a thin layer's confinement, though a monolayer's are those of the lone sheet. A crystal's have r²SCAN's shift from spin–orbit coupling, which nothing else has, and a glass's lie in the tails of its bands. No energy has vibrations or temperature.", "known_errors": "Against 10 measured levels of dangling bonds at Si and SiC under SiO₂, HSE06 was 0.58 eV off on average (28% of the gap). That failed our check, as it did no better between like cases than predicting no change. On Si its +1/0 levels were on average 0.31 eV too low (28%), and its 0/−1 levels 0.13 eV too high (12%). On SiC those of a C adatom over a second-layer C, which may not be the measured centre, were 2.01 eV too high (62%). Against 46 measured levels of main-group defects in bulk crystals, placed in the middle of such stacks' channels, HSE06 gave a value for 43, and was 0.13 eV off on average (7% of the gap). That missed our marks, but beat predicting no change between like cases. Against 24 measured levels of transition metals placed likewise, HSE06 was 0.18 eV off on average (13% of the gap). That passed our check. Against 9 measured levels in insulators, which are less surely assigned, HSE06 gave a value for 7, and was 0.54 eV off on average (8% of the insulator's calculated gap), mostly too low. That missed our marks, but beat predicting no change between like cases. Against 36 measured valence offsets at insulators, HSE06 was 0.73 eV off on average (36% of their size), mostly too low. That missed our marks, but beat predicting no change between like cases. HSE06's isotropic hyperfine couplings were a median of 22% from 9 measured ones. That missed our marks, but beat predicting no change between like cases. A 4×4 k-mesh moved r²SCAN's formation energies of seven defects by up to 0.03 eV (about 1%) in a stack on Si that is 12 Å wide, and a Si vacancy's by 0.18 eV (about 5%) in one of 11 Å. The search for forms had one round unless the method says two, and it can miss a lower one, above all in a glass. After one round, a harder search put some charge over 0.1 eV lower in r²SCAN in 18 of 70 random defects, by 0.55 eV on average (19% of those formation energies) and up to 1.3. After two, a third round did so in 8 of 50 others, by 0.47 eV on average (23% of those formation energies) and up to 1.0. A state with fewer than two unpaired electrons had our DFT code's light search for lower electronic states, and its standard one lowered none of 180 such states. In 139 defects, VASP's r²SCAN levels on the same structures differed by 0.02 eV on average (0.8% of the first layer's HSE06 gap).", "notes": ["In HSE06's charge −1 and −2 the defect's rebonding has left Si95 short of a bond, about 5 Å away and 3.7 Å into the Si from interface 1, Si(001) under Si₄O₅N₂. In charge −1 an unpaired electron is centred there. A carrier on such an atom counts as staying at the defect, but the place given and the model of the images don't follow it there. ", "The defect may have further levels in its own layer's wider gap, since a charge whose orbital lies in the bands of Si can't be kept on it here.", "At a level outside the gap of Si, one of the two charges would in time give its carrier to those bands. It stays at the defect here, since this thin cell's gap is wider or its own atoms hold it."], "conventions": "Edges, levels and orbitals count from each functional's own valence edge of Si, where that layer comes nearest to the defect. A formation energy has the Fermi level there, and exchanges atoms with O₂ molecules. Atoms keep their numbers in the clean stack. The near atoms' places count from the defect's centre, with z across the layers. Each is at its periodic image nearest that, so a bond may cross the cell's edge. An IAO charge is an atom's charge in our DFT code's intrinsic atomic orbitals. A distortion includes any shift of whole layers against each other, which so small a cell can exaggerate.", "band_edges_eV": {"HSE06": {"Si": {"valence": 0.0, "conduction": 1.13}, "amorphous Si₄O₅N₂": {"valence": -2.49, "conduction": 3.51}}, "HISS": {"Si": {"valence": 0.0, "conduction": 1.41}, "amorphous Si₄O₅N₂": {"valence": -2.82, "conduction": 4.05}}, "TASK": {"Si": {"valence": 0.0, "conduction": 1.0}, "amorphous Si₄O₅N₂": {"valence": -2.37, "conduction": 4.25}}, "r²SCAN": {"Si": {"valence": 0.0, "conduction": 0.76}, "amorphous Si₄O₅N₂": {"valence": -2.09, "conduction": 2.94}}, "G₀W₀ from HSE06, in the bulk crystal, on HSE06's scale, with no like correction to the defect's levels": {"known_error": "G₀W₀'s edges aren't shown to be better than the hybrids'. It has no vertex terms or vibrations, its gap of Si is 1.41 eV, or 26% over the 1.12 measured at room temperature, and a start from r²SCAN made seven crystals' gaps 6 to 15% narrower.", "Si": {"valence": -0.55, "conduction": 0.86}}}, "lowest held charges as the Fermi level rises through the gap of Si": {"HSE06": ["0"], "HISS": ["0"], "TASK": ["0"], "r²SCAN": ["0"]}, "charge_transition_levels": [{"charges": "0/−1", "eV": {"HSE06": 3.94, "HISS": 4.36, "TASK": 4.03, "r²SCAN": 3.48}, "against Si": {"over the conduction edge": ["HSE06", "HISS", "TASK", "r²SCAN"]}, "in_HSE06": {"both_charges_can_be_the_lowest": false, "mass_weighted_distortion_angstrom_root_u": 13.6, "note": "The two charges differ in their bonds, so the distortion and any relaxation energy include that rebonding, which may have a barrier.", "from the edges of Si, eV": {"over_valence": 3.94, "under_conduction": -2.81}, "from the edges of amorphous Si₄O₅N₂, eV": {"over_valence": 6.43, "under_conduction": -0.42}, "eV in a cell of twice the area": 3.9}}, {"charges": "0/−2", "eV": {"HSE06": 2.31, "HISS": 2.69, "TASK": 2.27, "r²SCAN": 1.98}, "against Si": {"over the conduction edge": ["HSE06", "HISS", "TASK", "r²SCAN"]}, "in_HSE06": {"both_charges_can_be_the_lowest": true, "mass_weighted_distortion_angstrom_root_u": 13.8, "note": "The two charges differ in their bonds, so the distortion and any relaxation energy include that rebonding, which may have a barrier.", "from the edges of Si, eV": {"over_valence": 2.31, "under_conduction": -1.19}, "from the edges of amorphous Si₄O₅N₂, eV": {"over_valence": 4.8, "under_conduction": 1.2}, "eV in a cell of twice the area": 2.3}}, {"charges": "−1/−2", "eV": {"HSE06": 0.69, "TASK": 0.52, "r²SCAN": 0.49}, "against Si": {"in the gap": ["HSE06", "HISS", "TASK", "r²SCAN"]}, "in_HSE06": {"both_charges_can_be_the_lowest": false, "mass_weighted_distortion_angstrom_root_u": 2.4, "from the edges of Si, eV": {"over_valence": 0.69, "under_conduction": 0.44}, "from the edges of amorphous Si₄O₅N₂, eV": {"over_valence": 3.17, "under_conduction": 2.83}, "eV in a cell of twice the area": 0.7}}], "U = E(q+1) + E(q−1) − 2E(q), in eV, by q": {"−1": {"HSE06": -3.25, "HISS": -3.32, "TASK": -3.51, "r²SCAN": -3.0}}, "charge_states": [{"charge": "0", "formation_energy_eV": {"HSE06": -3.87, "HISS": -4.2, "r²SCAN": -4.03}, "in_HSE06": {"net_spin_moment_mu_B": 0, "atoms": [{"atom": "O237", "bonds_angstrom": {"Si118": 1.617, "Si112": 1.636}, "bond_angles_degrees": [130.0], "iao_charge": -0.91}, {"atom": "Si112", "bonds_angstrom": {"H119": 1.493, "O237": 1.636, "Si103": 2.287, "Si104": 2.309}, "bond_angles_degrees": [98.8, 102.8, 106.3, 108.3, 116.4, 123.4], "iao_charge": 0.65, "iao_charge_in_the_clean_stack": -0.01}, {"atom": "Si118", "bonds_angstrom": {"O237": 1.617, "N139": 1.716, "N129": 1.771, "N134": 1.811}, "bond_angles_degrees": [97.1, 106.1, 106.8, 109.4, 114.3, 120.7], "iao_charge": 1.55, "iao_charge_in_the_clean_stack": 1.19}], "new_bonds_angstrom": {"Si112–O237": 1.64, "Si118–O237": 1.62}, "broken_bonds_angstrom": {"Si112–Si118": 2.95}, "largest_move_of_a_host_atom_angstrom": {"within 5 Å": 0.36, "beyond": 0.19}, "included_correction_for_periodic_images_eV": 0.0, "near_atoms_angstrom": {"O237": [0.0, 0.0, 0.0], "Si118": [0.42, 0.37, 1.52], "Si112": [0.29, 0.8, -1.4], "H119": [0.29, 2.26, -1.11], "N129": [-0.14, -1.12, 2.28], "N139": [2.14, 0.41, 1.53], "N134": [-0.36, 1.96, 1.9], "Si103": [-1.69, 0.37, -2.46], "O213": [-2.71, 1.65, 0.42], "Si169": [0.42, -2.69, 1.7], "O224": [-0.06, -3.2, 0.24], "Si117": [-3.26, 0.5, -0.64], "Si104": [2.35, 0.46, -2.37], "Si157": [-2.1, 1.8, 1.93], "O223": [2.01, -2.38, 1.48], "Si160": [3.01, -1.09, 1.45], "O187": [-3.45, -0.79, 0.32]}}, "change of HSE06's formation energy in a cell of twice the area, eV": 0.0, "higher_forms_without_the_electronic_search": {"r²SCAN": [{"eV_higher": 0.28, "net_spin_moment_mu_B": 0, "new_bonds_angstrom": {"Si103–O237": 1.64, "Si117–O237": 1.61}, "broken_bonds_angstrom": {"Si103–Si117": 3.07}}, {"eV_higher": 0.61, "net_spin_moment_mu_B": 0, "new_bonds_angstrom": {"Si102–O237": 1.63, "Si110–O237": 1.62}, "broken_bonds_angstrom": {"Si102–Si110": 3.08}}, {"eV_higher": 1.33, "net_spin_moment_mu_B": 0, "new_bonds_angstrom": {"Si103–O237": 1.65, "Si112–O237": 1.64}, "broken_bonds_angstrom": {"Si103–Si112": 2.84}}, {"eV_higher": 3.51, "net_spin_moment_mu_B": 0, "new_bonds_angstrom": {"Si102–O237": 1.63, "Si160–O237": 1.78}, "broken_bonds_angstrom": {"Si95–Si102": 3.75}}]}}, {"charge": "−1", "formation_energy_eV": {"HSE06": 0.07, "HISS": 0.15, "r²SCAN": -0.55}, "in_HSE06": {"net_spin_moment_mu_B": 1, "atoms": [{"atom": "O237", "bonds_angstrom": {"Si102": 1.637, "Si160": 1.76}, "bond_angles_degrees": [141.7], "iao_charge": -0.91}, {"atom": "Si95", "bonds_angstrom": {"Si83": 2.333, "Si105": 2.34, "Si86": 2.341}, "bond_angles_degrees": [109.6, 109.8, 116.3], "iao_charge": -0.05, "iao_charge_in_the_clean_stack": -0.02}, {"atom": "Si102", "bonds_angstrom": {"O237": 1.637, "Si111": 2.398, "Si110": 2.405, "Si94": 2.437}, "bond_angles_degrees": [99.3, 100.4, 107.9, 115.4, 115.4, 115.4], "iao_charge": 0.5, "iao_charge_in_the_clean_stack": -0.08}], "new_bonds_angstrom": {"Si102–O237": 1.64, "Si160–O237": 1.76}, "broken_bonds_angstrom": {"Si95–Si102": 3.4}, "largest_move_of_a_host_atom_angstrom": {"within 5 Å": 0.94, "beyond": 0.13}, "hirshfeld_spins": {"Si95": 0.46}, "hyperfine_couplings_MHz": [{"atom": "Si95", "isotope": "Si-29", "isotropic": -193.2, "principal_values": [-314.7, -132.9, -132.1]}, {"atom": "Si102", "isotope": "Si-29", "isotropic": -58.8, "principal_values": [-60.4, -59.3, -56.8]}, {"atom": "Si97", "isotope": "Si-29", "isotropic": -19.1, "principal_values": [-27.3, -15.2, -14.8]}, {"atom": "O237", "isotope": "O-17", "isotropic": -11.6, "principal_values": [-15.5, -9.7, -9.5]}], "localised_orbitals": [{"eV": 1.14, "spin": "down", "filling": 0.0, "share_on_the_near_atoms": 0.71, "largest_shares": {"Si95": 0.37, "Si102": 0.06}}], "included_correction_for_periodic_images_eV": 0.12, "near_atoms_angstrom": {"Si112": [0.33, 0.73, -1.09], "Si118": [0.41, 0.42, 1.23], "N129": [-0.28, -1.05, 1.94], "H119": [0.25, 2.23, -1.11], "N139": [2.13, 0.35, 1.39], "N134": [-0.4, 1.98, 1.83], "Si103": [-1.6, 0.3, -2.3], "O237": [2.21, -1.77, -0.37], "O213": [-2.76, 1.64, 0.44], "Si169": [0.37, -2.72, 1.73], "Si104": [2.34, 0.45, -2.25], "O224": [-0.09, -3.33, 0.31], "Si117": [-3.28, 0.48, -0.63], "Si160": [2.93, -1.27, 1.16], "Si157": [-2.12, 1.83, 1.94], "O187": [-3.49, -0.81, 0.33], "O223": [1.94, -2.46, 1.9], "Si102": [2.33, -2.93, -1.52], "Si110": [0.3, -4.14, -1.07], "Si94": [2.31, -1.55, -3.53], "Si105": [2.18, 4.37, -2.33], "Si111": [4.36, -4.15, -1.13], "Si95": [2.24, -5.41, -3.86], "Si83": [0.3, -5.42, -5.16], "Si86": [4.12, -5.29, -5.25]}}, "change of HSE06's formation energy in a cell of twice the area, eV": -0.03}, {"charge": "−2", "formation_energy_eV": {"HSE06": 0.75, "HISS": 1.18, "r²SCAN": -0.06}, "in_HSE06": {"net_spin_moment_mu_B": 0, "atoms": [{"atom": "O237", "bonds_angstrom": {"Si102": 1.66, "Si160": 1.732}, "bond_angles_degrees": [144.3], "iao_charge": -0.93}, {"atom": "Si95", "bonds_angstrom": {"Si86": 2.363, "Si105": 2.365, "Si83": 2.366}, "bond_angles_degrees": [100.1, 100.8, 107.1], "iao_charge": -0.28, "iao_charge_in_the_clean_stack": -0.02}, {"atom": "Si102", "bonds_angstrom": {"O237": 1.66, "Si110": 2.374, "Si111": 2.379, "Si94": 2.408}, "bond_angles_degrees": [98.8, 100.0, 106.1, 115.4, 116.2, 116.5], "iao_charge": 0.49, "iao_charge_in_the_clean_stack": -0.08}], "new_bonds_angstrom": {"Si102–O237": 1.66, "Si160–O237": 1.73}, "broken_bonds_angstrom": {"Si95–Si102": 3.01}, "largest_move_of_a_host_atom_angstrom": {"within 5 Å": 0.9, "beyond": 0.14}, "included_correction_for_periodic_images_eV": 0.33, "near_atoms_angstrom": {"Si118": [0.42, 0.42, 1.22], "Si112": [0.34, 0.73, -1.1], "N129": [-0.29, -1.04, 1.93], "H119": [0.23, 2.23, -1.11], "N139": [2.13, 0.35, 1.39], "N134": [-0.4, 1.99, 1.83], "Si103": [-1.59, 0.3, -2.3], "O237": [2.23, -1.8, -0.36], "Si169": [0.37, -2.72, 1.73], "O213": [-2.76, 1.64, 0.44], "Si104": [2.35, 0.48, -2.27], "O224": [-0.11, -3.34, 0.31], "Si117": [-3.29, 0.48, -0.64], "Si160": [2.92, -1.27, 1.14], "Si157": [-2.12, 1.83, 1.93], "O187": [-3.49, -0.81, 0.32], "O223": [1.93, -2.46, 1.91], "Si102": [2.32, -2.95, -1.56], "Si110": [0.31, -4.12, -1.08], "Si94": [2.3, -1.54, -3.5], "Si105": [2.18, 4.44, -2.41], "Si111": [4.33, -4.17, -1.16], "Si95": [2.26, -5.1, -3.66], "Si83": [0.4, -5.43, -5.09], "Si86": [4.04, -5.31, -5.19]}}, "change of HSE06's formation energy in a cell of twice the area, eV": -0.02}], "charges_tried_and_not_held": {"HSE06": {"+1": "a hole lay in the stack's own filled states, wholly or in part"}, "r²SCAN": {"+1": "a hole lay in the stack's own filled states, wholly or in part"}}, "agreement_of_the_functionals": {"formation_energies_of_one_sign": "1 of 3"}, "run_times": ["r²SCAN relaxation in our DFT code, 20 runs (236 to 237 atoms): 60 to 440 s each on 16 vCPUs (AMD EPYC, AMD EPYC 9755, Intel Xeon, Intel Xeon 6975P-C).", "search of the defect's forms with the learned potential PET-MAD, 2 runs (237 atoms): 550 to 646 s each on 16 vCPUs (AMD EPYC).", "r²SCAN single point with a search for lower states in our DFT code, 5 runs (236 to 237 atoms): 93 to 496 s each on 16 vCPUs (AMD EPYC, Intel Xeon).", "r²SCAN rough single points on the proposed forms in our DFT code, 6 runs (237 atoms): 82 to 263 s each on 16 vCPUs (AMD EPYC, Intel Xeon).", "relaxations with a learned potential, and not DFT, 4 runs (237 atoms): 7 to 13 s each on one shared H100.", "HSE06 relaxation in our DFT code, 4 runs (236 to 237 atoms): 200 to 981 s each on 16 vCPUs (AMD EPYC, Intel Xeon).", "HSE06 single point with a search for lower states in our DFT code (236 atoms): 29 s on one H200.", "HSE06 relaxation in our DFT code, 2 runs (237 to 473 atoms): 23 to 73 s each on one H100.", "HSE06 single point with a search for lower states in our DFT code, 4 runs (237 atoms): 398 to 1,252 s each on 32 vCPUs (AMD EPYC, Intel Xeon).", "HISS single point with a search for lower states in our DFT code, 3 runs (237 atoms): 505 to 1,046 s each on 32 vCPUs (AMD EPYC, Intel Xeon).", "HISS single point with a search for lower states in our DFT code (236 atoms): 48 s on one H200.", "TASK single point with a search for lower states in our DFT code, 4 runs (236 to 237 atoms): 90 to 214 s each on 16 vCPUs (AMD EPYC, Intel Xeon).", "HSE06 relaxation in our DFT code (472 atoms): 36 s on one H200.", "HSE06 relaxation in our DFT code, 2 runs (473 atoms): 497 to 514 s each on 32 vCPUs (AMD EPYC)."]}